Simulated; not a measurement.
{"formula": "KSr2TaO5", "space_group": "Immm", "property": "refractive index and optical absorption", "method": {"name": "r²SCAN by independent particles, moved to HSE06's gap, without excitons, local fields, phonons or spin–orbit coupling", "program": "dft", "known_error": "In our tests on 54 crystals with direct gaps over 1.2 eV, it missed the refractive index measured below the gap by 3% on average, while Abbe numbers were about a quarter too high, and absorption near the edge was often only half the measured."}, "notes": ["The onsets share the error of HSE06's gap. In our tests on 35 oxides of early transition metals to which it gave over 4 eV, HSE06's gap was always wider than the measured one, mostly an edge of absorption, by 1.0 eV on average.", "The remaining notes are on the crystal's structure and ground state.", "In a wide-gap oxide of Ti, V, Nb, Ta, Mo or W, the gap in r²SCAN is typically 0 to 15% below the measured edge of absorption, by our tests."], "caution": "Some of these results are doubtful; see the notes after them.", "values": {"refractive_index_at_long_wavelengths": 1.88, "electronic_permittivity": 3.52, "refractive_index_at_589_nm": 1.91, "refractive_index_at_589_nm_by_polarisation": {"along a": 1.89, "along b": 1.89, "along c": 1.96}, "birefringence_at_long_wavelengths": 0.064, "birefringence_at_589_nm": 0.068, "abbe_number": 34, "onset_of_direct_absorption_at_1_per_μm_eV": 5.46, "onset_above_band_gap_eV": 0.53, "onset_of_direct_absorption_at_10_per_μm_eV": 5.67, "direct_absorption_at_589_nm_per_μm": 0, "efficiency_of_an_ideal_solar_cell_0.5_μm_thick_by_direct_absorption_percent": 0.0}, "structure": {"cell": {"a": 3.993, "b": 6.188, "c": 11.526}, "sites": [["K", "2a", 0, 0, 0], ["Sr", "4j", 0.5, 0, 0.2766], ["Ta", "2c", 0.5, 0.5, 0], ["O", "2d", 0.5, 0, 0.5], ["O", "8l", 0, 0.2179, 0.3721]], "relaxed_in": "r²SCAN", "starting_structure": "a calculated one from the Alexandria database"}, "ground_state": {"method": "r²SCAN", "program": "dft", "energy_above_hull_meV_per_atom": 4, "magnetic_order": "none"}, "notes_on_the_results": {"notes": ["Every transition is moved up by 1.03 eV, which makes the least direct gap 4.98 eV, as in HSE06. The band gap in HSE06 is 4.92 eV, and without phonons nothing is absorbed between the two.", "The transition across r²SCAN's least direct gap, at Γ, is forbidden or nearly so: its Kane energy 2|p|²/m is under 0.01 eV. The first transition at that point whose mean Kane energy is 1 eV or more lies 0.70 eV higher.", "Direct absorption that is under 1 per μm, but can still matter in a thick piece, begins at the least direct gap of 4.98 eV.", "Some polarisation reaches 1 per μm at 5.42 eV, and at 5.52 eV all of them do, a spread of 0.10 eV. By axis, it is first reached at 5.47 eV along a, 5.42 eV along b and 5.52 eV along c.", "Up to 12 eV, the mean ε₂, smoothed by 0.1 eV, has peaks of 5.4 at 6.4 eV and 4.2 at 10.9 eV.", "Spin–orbit coupling, which is left out, narrows the least direct gap by 0.07 eV, and may move the onsets by as much."]}, "run_times": {"this_property": ["HSE06 single point with band energies (9 atoms, 45 k-points, bands at 6 k-points): 11 s on 16 vCPUs (Intel Xeon 6975P-C).", "r²SCAN single point with independent-particle optics (9 atoms, 120 k-points, 60-point k-mesh for the optics, 81 bands, k·p interpolation between the k-points): 24 s on 4 vCPUs (Intel Xeon).", "r²SCAN single point with independent-particle optics (9 atoms, 120 k-points, 1 k-point for the optics, 32 empty bands): 9 s on 4 vCPUs (Intel Xeon).", "Together these used 5.1 vCPU-minutes."]}}